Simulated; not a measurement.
{"formula": "CaNiUS3", "space_group": "Cmcm", "property": "band gap", "method": {"name": "HSE06, without phonons or spin–orbit coupling", "program": "dft", "known_error": "We have no test on such magnets, and in our tests on four magnetic dioxides of actinides HSE06 missed the measured gap by 0.3 eV on average."}, "notes": ["The least direct gap is taken within one spin.", "HSE06's band edges were sought on its k-mesh, at points where the ground state's bands lie at or near their edges, and where its own levels pointed to a narrower gap. So a place that symmetry doesn't fix is usually taken from those bands, and is only rough.", "Spin–orbit coupling, which is left out, splits a partly filled f shell, and may change this gap markedly.", "Coordinates of k are in the reciprocal axes of the conventional cell.", "The remaining notes are on the crystal's structure and ground state.", "A partly filled 5f shell has several states in r²SCAN, and a calculation can end in one that is up to 0.1 eV per atom above the lowest, with another gap and another ranking of the magnetic orders.", "The ground state's moments on uranium are the spins alone, without the orbital moments that spin–orbit coupling brings. The real moments on uranium, and their order, may be quite different, or they may vanish.", "r²SCAN puts the filled 5f levels of uranium too high and the empty ones too low, so the real gap may be much wider than r²SCAN's.", "r²SCAN can choose the wrong magnetic order, or give one to a crystal that really has none."], "values": {"band_gap_eV": 1.12, "gap_type": "indirect, but nearly direct", "valence_top_at": "near k = (0, 1, 0.28)", "conduction_bottom_at": "near k = (0, 0.5, 0)", "least_direct_gap_eV": 1.15, "least_direct_gap_at": "near k = (0, 1, 0.28)", "band_gap_with_spin_orbit_eV": null}, "structure": {"cell": {"a": 3.822, "b": 12.449, "c": 10.219}, "sites": [["Ca", "4c", 0, 0.2516, 0.25], ["Ni", "4c", 0, 0.5232, 0.25], ["U", "4a", 0, 0, 0], ["S", "4c", 0, 0.9213, 0.25], ["S", "8f", 0, 0.3577, 0.5821]], "relaxed_in": "r²SCAN", "starting_structure": "a calculated one from the Alexandria database"}, "ground_state": {"method": "r²SCAN", "program": "dft", "energy_above_hull_meV_per_atom": 33, "band_gap_eV": 0.33, "band_gap_with_spin_orbit_eV": 0.29, "magnetic_order": "ferrimagnetic"}, "notes_on_the_results": {"notes": ["Both edges belong to the majority spin.", "HSE06 with spin–orbit coupling isn't set up here for magnets. The change that the coupling makes in r²SCAN would leave a gap of 1.08 eV, but what it does to this partly filled shell there needn't hold in HSE06."]}, "run_times": {"this_property": ["HSE06 single point with band energies, 2 runs (12 atoms, 48 k-points, bands at 4 k-points, spin-polarised): 4.8 to 8.5 min each on 16 vCPUs.", "PBEsol+U single point, 3 runs (12 atoms, 12 k-points, spin-polarised): 19 s to 2.0 min each on 4 vCPUs (Intel Xeon), summing to 3.4 min.", "PBEsol+U search for the lowest filling of the orbitals (12 atoms, 12 k-points, spin-polarised, light settings): 66 s on 4 vCPUs (Intel Xeon).", "Together these used 3.8 vCPU-hours."]}}